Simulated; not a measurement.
{"formula": "MgInUCl6", "space_group": "P-31c", "property": "effective masses", "method": {"name": "r²SCAN+U without spin–orbit coupling or phonons, as the bare bands' conductivity masses, averaged over each edge's carriers at 300 K", "program": "The DFT code and BoltzTraP2 26.3.1"}, "notes": ["A carrier's mass is the harmonic mean over directions.", "The distance to the next band is the least at one k-point, among the states within 0.1 eV of the edge.", "A density-of-states mass is that of one band with both spins which would hold as many carriers.", "The moments are held in their order, which a real crystal may have lost at 300 K. Another order, even of nearly the same energy, can halve or double a heavy mass.", "Values are capped at 50 mₑ. A heavier mass is only rough, and the interpolation's noise can make it far too light.", "These masses can depend strongly on the U, and with the same U two codes differed by a quarter in one of our tests. Real carriers in such a crystal may hop as small polarons, which are left out.", "In reality an actinide's 5f bands are much changed by spin–orbit coupling and by correlation, which are left out, so the figures for any edge that is made of them are only a rough guide.", "The remaining notes are on the crystal's structure and ground state.", "The ground state's moments on uranium are the spins alone, without the orbital moments that spin–orbit coupling brings. The real moments on uranium, and their order, may be quite different, or they may vanish.", "In our tests on UO₂, CeO₂ and CeF₃, the gap in r²SCAN+U was about 1 to 3 eV too narrow (against the measured gaps in Chen and Kaltsoyannis, J. Phys. Chem. C 126, 11426, 2022; Lukens et al., Chemical Science, 2023; and Itoh et al., Journal of Luminescence, 2009).", "With spin–orbit coupling a gap in r²SCAN+U is usually too narrow, so it needn't be nearer the real one than the gap without.", "r²SCAN+U can choose the wrong magnetic order, or give one to a crystal that really has none."], "caution": "Some of these results are doubtful; see the notes after them.", "values": {"electron_mass_mₑ": 4.1, "electron_masses_by_direction_mₑ": {"in the ab plane": 3.2, "along c": 9.1}, "electron_density_of_states_mass_mₑ": 4.2, "effective_density_of_conduction_states_at_300_K_per_cm3": 2.2e+20, "conduction_bottom_at": "Γ", "distance_to_the_next_conduction_band_of_its_spin_eV": 0.0, "distance_to_the_conduction_bottom_of_the_other_spin_eV": 0.25, "hole_mass_mₑ": "over 50", "hole_masses_by_direction_mₑ": {"in the ab plane": "over 50", "along c": "over 50"}, "hole_density_of_states_mass_mₑ": 32, "effective_density_of_valence_states_at_300_K_per_cm3": 4.5e+21, "valence_top_at": "M", "distance_to_the_next_valence_band_of_its_spin_eV": 0.0, "distance_to_the_valence_top_of_the_other_spin_eV": 1.63}, "structure": {"cell": {"a": 6.941, "c": 13.519}, "sites": [["Mg", "2c", "1/3", "2/3", 0.25], ["In", "2b", 0, 0, 0], ["U", "2d", "2/3", "1/3", 0.25], ["Cl", "12i", 0.0276, 0.3836, 0.1407]], "relaxed_in": "r²SCAN+U (U = 1 eV on uranium)", "starting_structure": "a calculated one from the Alexandria database"}, "ground_state": {"method": "r²SCAN+U", "program": "dft", "energy_above_hull_meV_per_atom": 54, "magnetic_order": "ferromagnetic", "kind_of_order_is_decided_in_this_method": false}, "notes_on_the_results": {"notes": ["Holes, whose edge lies at M: 330 mₑ in the ab plane and 190 along c, with a harmonic mean of 260. Their density-of-states mass, that of one band with both spins which would hold as many carriers as all their valleys do, is 31.9 mₑ. At the edge's own wavevector, the next band of its spin lies 0.02 eV lower. Among the states within 0.1 eV of the edge, that vertical distance falls to zero. The other spin's edge lies about 1.63 eV lower.", "The remaining notes are on the crystal's structure and ground state.", "The magnetic order is undecided, since the lowest states are too close to rank with confidence.", "The gap depends on the order: in r²SCAN+U and on the same k-points, another state, with opposed spins and no net moment, has a gap that is 0.06 eV wider."], "on_the_method": {"known_error": "We have no test on magnets or on bands as narrow as its electrons' and holes', whose masses depend strongly on the functional and the U, and whose real carriers often hop as small polarons."}}, "run_times": {"this_property": ["r²SCAN+U single point with band energies, 6 runs (18 atoms, 75 k-points, spin-polarised): from 43 s (bands at 12 k-points) to 5.5 min (bands at 320 k-points) on 16 vCPUs (Intel Xeon), summing to 13 min.", "BoltzTraP2, band interpolation and Boltzmann transport (18 atoms, 20 bands, 172 irreducible k-points): 14 s on 4 vCPUs (AMD EPYC).", "Together these used 3.6 vCPU-hours."]}}